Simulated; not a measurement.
{"formula": "TaRh3Ga2", "space_group": "P4/mmm", "property": "plasma frequency and Fermi velocity", "method": {"name": "r²SCAN", "program": "The DFT code and BoltzTraP2 26.3.1", "known_error": "In our tests on 28 metals, its plasma frequencies missed the measured ones by 13% in the median and were mostly too high, most of all in the magnets Fe and FeSn, at 1.7 and 2.6 times the measured."}, "notes": ["BoltzTraP2 interpolated the bands from 243 irreducible k-points. The sums over the Fermi surface are at 300 K, without spin–orbit coupling. The plasma frequency is Drude's, unscreened. All electrons are taken to have one mean free path λ, which isn't calculated. Correlations that make electrons heavier are left out."], "structure": {"cell": {"a": 2.907, "c": 10.064}, "sites": [["Ta", "1a", 0, 0, 0], ["Rh", "1d", 0.5, 0.5, 0.5], ["Rh", "2h", 0.5, 0.5, 0.189], ["Ga", "2g", 0, 0, 0.3424]], "relaxed_in": "r²SCAN", "starting_structure": "a calculated one from the Alexandria database"}, "values": {"plasma_frequency_eV": 5.17, "rms_fermi_velocity_1e5_m_per_s": 6.92, "resistivity_times_mean_free_path_1e-16_ohm_m2": 13.2, "lowest_plasma_frequency_eV": 4.76, "highest_plasma_frequency_eV": 5.36, "resistivity_times_mean_free_path_along_best_axis_1e-16_ohm_m2": 11.7, "resistivity_times_mean_free_path_along_worst_axis_1e-16_ohm_m2": 18.0}, "ground_state": {"method": "r²SCAN", "program": "dft", "energy_above_hull_meV_per_atom": 20, "magnetic_order": "none"}, "notes_on_the_results": {"notes": ["The plasma frequency is 5.36 eV in the ab plane and 4.76 along c, with a root mean square of 5.17. On their own k-mesh, these sums have 0.30 states per eV and atom at the Fermi level.", "The resistivity times λ is 11.7 × 10⁻¹⁶ Ω m² in the ab plane and 18.0 along c, with a harmonic mean of 13.2."]}, "run_times": {"this_property": ["r²SCAN single point with band energies, 3 runs (6 atoms, 512 k-points): from 13 s (bands at 98 k-points) to 21 s (bands at 243 k-points) on 4 vCPUs (AMD EPYC), summing to 50 s.", "BoltzTraP2, band interpolation and Boltzmann transport, 2 runs (6 atoms, 7 bands): 13 s (98 irreducible k-points) and 13 s (243 irreducible k-points) on 4 vCPUs (AMD EPYC).", "Together these used 5.1 vCPU-minutes."]}}